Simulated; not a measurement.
{"formula": "Hf2Ni2Bi", "space_group": "P4/mbm", "property": "plasma frequency and Fermi velocity", "method": {"name": "r²SCAN", "program": "The DFT code and BoltzTraP2 26.3.1", "known_error": "In our tests on 28 metals, its plasma frequencies missed the measured ones by 13% in the median and were mostly too high, most of all in the magnets Fe and FeSn, at 1.7 and 2.6 times the measured."}, "notes": ["BoltzTraP2 interpolated the bands from 768 irreducible k-points. The sums over the Fermi surface are at 300 K, without spin–orbit coupling. The plasma frequency is Drude's, unscreened. All electrons are taken to have one mean free path λ, which isn't calculated. Correlations that make electrons heavier are left out."], "structure": {"cell": {"a": 6.906, "c": 3.662}, "sites": [["Hf", "4g", 0.1617, 0.6617, 0], ["Ni", "4h", 0.3765, 0.8765, 0.5], ["Bi", "2b", 0, 0, 0.5]], "relaxed_in": "r²SCAN", "starting_structure": "a calculated one from the Alexandria database"}, "values": {"plasma_frequency_eV": 3.35, "rms_fermi_velocity_1e5_m_per_s": 4.67, "resistivity_times_mean_free_path_1e-16_ohm_m2": 21.5, "lowest_plasma_frequency_eV": 2.62, "highest_plasma_frequency_eV": 4.46, "resistivity_times_mean_free_path_along_best_axis_1e-16_ohm_m2": 12.3, "resistivity_times_mean_free_path_along_worst_axis_1e-16_ohm_m2": 34.2}, "ground_state": {"method": "r²SCAN", "program": "dft", "energy_above_hull_meV_per_atom": 67, "magnetic_order": "none"}, "notes_on_the_results": {"notes": ["The plasma frequency is 2.62 eV in the ab plane and 4.46 along c, with a root mean square of 3.35. On their own k-mesh, these sums have 0.34 states per eV and atom at the Fermi level.", "The resistivity times λ is 34.2 × 10⁻¹⁶ Ω m² in the ab plane and 12.3 along c, with a harmonic mean of 21.5."]}, "run_times": {"this_property": ["r²SCAN single point with band energies (10 atoms, 252 k-points, bands at 54 k-points): 47 s on 4 vCPUs (Intel Xeon).", "r²SCAN single point with band energies, 6 runs (10 atoms, 252 k-points): from 16 s (bands at 125 k-points) to 41 s (bands at 768 k-points) on 16 vCPUs (Intel Xeon), summing to 2.7 min.", "BoltzTraP2, band interpolation and Boltzmann transport, 4 runs (10 atoms, 7 bands): from 5 s (54 irreducible k-points) to 7 s (768 irreducible k-points) on 4 vCPUs (AMD EPYC), summing to 22 s.", "Together these used 48 vCPU-minutes."]}}